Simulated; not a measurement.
{"formula": "C12H16O2", "space_group": "P2_1/c", "property": "effective masses", "method": {"name": "r²SCAN+rVV10 without spin–orbit coupling or phonons, as the bare bands' conductivity masses, averaged over each edge's carriers at 300 K", "program": "The DFT code and BoltzTraP2 26.3.1"}, "notes": ["A carrier's mass is the harmonic mean over directions.", "The distance to the next band is the least at one k-point, among the states within 0.1 eV of the edge.", "Coordinates of k are in the reciprocal axes of the conventional cell.", "The remaining notes are on the crystal's structure and ground state.", "In a crystal of molecules, the gap in r²SCAN+rVV10 was typically 35 to 45% narrower than by G₀W₀ in our tests."], "structure": {"cell": {"a": 6.97, "b": 6.235, "c": 11.767, "beta": 115.76}, "sites": [["C", "4e", 0.0038, 0.0715, 0.317], ["C", "4e", 0.0879, 0.0951, 0.4587], ["C", "4e", 0.1122, 0.6355, 0.0183], ["C", "4e", 0.2366, 0.5692, 0.2439], ["C", "4e", 0.2757, 0.2462, 0.5134], ["C", "4e", 0.302, 0.6699, 0.1475], ["H", "4e", 0.0962, 0.7643, 0.9518], ["H", "4e", 0.229, 0.0944, 0.972], ["H", "4e", 0.2845, 0.0994, 0.7635], ["H", "4e", 0.2987, 0.652, 0.3344], ["H", "4e", 0.3343, 0.2385, 0.1153], ["H", "4e", 0.3245, 0.6578, 0.6652], ["H", "4e", 0.4056, 0.1895, 0.4928], ["H", "4e", 0.4505, 0.6038, 0.1521], ["O", "4e", 0.1151, 0.0511, 0.2616]], "relaxed_in": "r²SCAN+rVV10", "starting_structure": "a measured one from the Crystallography Open Database"}, "values": {"electron_mass_mₑ": 6.8, "electron_masses_by_direction_mₑ": {"at 7° from c": 3.7, "along b": 7.0, "at 7° from the normal to the bc plane": 30}, "electron_density_of_states_mass_mₑ": 7.7, "effective_density_of_conduction_states_at_300_K_per_cm3": 5.3e+20, "conduction_bottom_at": "Γ", "distance_to_the_next_conduction_band_eV": 0.0, "hole_mass_mₑ": 6.9, "hole_masses_by_direction_mₑ": {"at 14° from [10−1]": 3.6, "at 17° from [101]": 9.8, "along b": 17}, "hole_density_of_states_mass_mₑ": 9.9, "effective_density_of_valence_states_at_300_K_per_cm3": 7.8e+20, "valence_top_at": "near k = (0.43, 0, −0.21)", "distance_to_the_next_valence_band_eV": 0.0}, "ground_state": {"method": "r²SCAN+rVV10", "program": "dft", "energy_above_hull_meV_per_atom": 147, "magnetic_order": "none"}, "notes_on_the_results": {"notes": ["The remaining notes are on the crystal's structure and ground state.", "Its volume ends 6% smaller than in the measured structure from which it began. The calculation leaves out thermal and zero-point expansion."], "on_the_method": {"known_error": "We have no test on crystals of molecules or on bands as narrow as its electrons' and holes', whose masses depend strongly on the functional, and whose real carriers often hop as small polarons."}}, "run_times": {"this_property": ["r²SCAN+rVV10 single point with band energies, 6 runs (60 atoms, 24 k-points): from 8 s (bands at 1 k-point) to 61 s (bands at 320 k-points) on 16 vCPUs (Intel Xeon), summing to 3.6 min.", "BoltzTraP2, band interpolation and Boltzmann transport (60 atoms, 8 bands, 533 irreducible k-points): 5 s on 4 vCPUs (Intel Xeon).", "Together these used 59 vCPU-minutes."]}}